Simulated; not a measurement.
{"formula": "Cs3RbK2I6", "space_group": "C2/m", "property": "orbital make-up of the electronic states", "method": {"name": "r²SCAN+rVV10, with Löwdin's projections of the states", "program": "our DFT code", "known_error": "In our tests on 61 crystals, our DFT code and VASP agreed within 0.05 eV on a centre and 1 point on a share nine times in ten, but another choice of orbitals often changes a share by 10 to 60% of itself, and typically moves a centre by 0.1 eV, or by 0.3 for an early metal's d and 0.7 for a metal's p."}, "notes": ["Our DFT code projects the states on free atoms' orbitals, made orthogonal by Löwdin's method, and our own script averages over energy, so counts and shares are approximate.", "A shell's centre is the mean energy of the middle 80% of its filled states, over all its element's atoms, and its marks are the means around their 10% and 90% points. Its count includes its share of the bonds, so a formally empty shell has one too.", "Energies are from the valence-band top, and states are counted down to −17 eV. A shell may have gaps between its marks, so its centre is a mean and needn't be a level. Weight in a distant band can pull a mark far out, and the centre too.", "The shares of the highest filled and the lowest empty state are means over any states that are degenerate with them. Those within 0.3 eV can differ, since a flatter band nearby can outweigh that state.", "The empty d shell of Cs isn't projected on, so the other atoms' shares take in part of that weight.", "These states are calculated without spin–orbit coupling, which would split Cs 5p, I 5p and Rb 4p.", "The remaining notes are on the crystal's structure and ground state.", "The gap of a halide in r²SCAN+rVV10 is typically 25 to 35% too narrow, by our tests.", "With spin–orbit coupling a gap in r²SCAN+rVV10 is usually too narrow, so it needn't be nearer the real one than the gap without."], "caution": "Some of these results are doubtful; see the notes after them.", "structure": {"cell": {"a": 22.839, "b": 5.198, "c": 10.501, "beta": 104.07}, "sites": [["Cs", "2a", 0, 0, 0], ["Cs", "4i", 0.3349, 0, 0.6672], ["Rb", "2c", 0, 0, 0.5], ["K", "4i", 0.3319, 0, 0.1645], ["I", "4i", 0.1644, 0, 0.6007], ["I", "4i", 0.1721, 0, 0.0693], ["I", "4i", 0.4924, 0, 0.256]], "relaxed_in": "r²SCAN+rVV10", "starting_structure": "a calculated one from the Alexandria database"}, "values": {"filled_shells": {"Cs 5p": {"electrons_per_atom": 6.0, "centre_eV": -6.92, "lower_mark_eV": -7.0, "upper_mark_eV": -6.8}, "Rb 4p": {"electrons_per_atom": 6.0, "centre_eV": -9.33, "lower_mark_eV": -9.5, "upper_mark_eV": -9.3}, "K 3p": {"electrons_per_atom": 6.0, "centre_eV": -12.25, "lower_mark_eV": -12.3, "upper_mark_eV": -12.2}, "I 5p": {"electrons_per_atom": 5.8, "centre_eV": -0.44, "lower_mark_eV": -0.9, "upper_mark_eV": -0.2}}, "shares_within_0.3_eV_of_the_valence_band_top_percent": {"I 5p": 98, "the rest": 2}, "shares_within_0.3_eV_of_the_conduction_band_bottom_percent": {"I 5p": 2, "the rest": 98}, "shares_of_the_highest_filled_state_percent": {"I 5p": 99, "the rest": 1}, "shares_of_the_lowest_empty_state_percent": {"the rest": 100}}, "ground_state": {"method": "r²SCAN+rVV10", "program": "our DFT code", "energy_above_hull_meV_per_atom": 27, "magnetic_order": "none"}, "notes_on_the_results": {"notes": ["The highest energy at which Cs 5p holds most of the states is −6.77 eV, and the next band begins 5.65 eV above that. The highest energy at which Rb 4p holds most of the states is −9.22 eV, and the next band begins 2.20 eV above that. The highest energy at which K 3p holds most of the states is −12.22 eV, and the next band begins 1.45 eV above that.", "The rest of the states lies in shells that aren't named, such as most elements' outer s, or in no orbital, as between the atoms. At the conduction-band bottom it is so large that the named shells are a poor description. Most metals' empty p shells aren't projected on, so their neighbours' counts and shares take in part of that weight."]}, "run_times": {"this_property": ["Our DFT code, r²SCAN+rVV10 single point with density of states (12 atoms, 75 k-points, 726-point k-mesh for the density of states): 1.9 min on 16 vCPUs (Intel Xeon)."]}}